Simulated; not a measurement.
{"title": "Dissociative adsorption, on bare GaN(10-10): Si₂Cl₆ dissociates at its bond to SiCl₃", "sort": "dissociative adsorption", "process": "Steps of this sort occur in chemical vapour and atomic layer deposition. These molecules and this surface are one of many combinations that were calculated for comparison, and need not be a working process.", "equation": "Si₂Cl₆ → SiCl₃* + SiCl₃*", "notation": "A star marks what is bound to the surface. SiCl₃ is trichlorosilyl.", "surface": "bare GaN(10-10)", "molecules": ["Si₂Cl₆, hexachlorodisilane (HCDS)"], "series": [{"series": "on several surfaces: Si₂Cl₆ dissociates at its bond to SiCl₃", "what_changes": "the surface", "here": "bare GaN(10-10)"}], "method": {"slab": "The slab was cut from the bulk crystal, with 4 bilayers and a bare, relaxed back. The lowest 2 are held. The cell has r²SCAN+rVV10's own lattice constants. For this record DFT relaxed all but the 48 held atoms of the slab's 96 (Ga₄₈N₄₈), in a periodic cell of 10.85 by 10.35 Å at 118° (0.99 nm²) that is 27.5 Å high. Any DFT that went into making the slab beforehand, as for its lattice constants, was done in our DFT code, another plane-wave PAW code.", "dft": "Plane-wave PAW DFT in VASP 6.6.1, with a cutoff of 500 eV, the Γ point alone, Gaussian smearing of 0.01 eV and a dipole correction. Each gas is one molecule in a box, at the same cutoff. The PAW datasets are VASP's Cl_h, Ga_d, N_GW_new and Si, whose projectors are applied in real space on slabs. Structures were converged on r²SCAN+rVV10's own forces, to 0.03 eV/Å unless a doubt says otherwise, by our optimiser, in which a learned potential only chooses the next point. Each energy is then a single point from a fresh start, with its total moment held at a whole number. Where a closed shell on a slab had orbitals that polarise easily, or a narrow gap, a start with opposed moments was tried too, and a triplet if that won, if the gap was narrow or, in r²SCAN+rVV10, if one atom had filled and empty levels close together. A molecule with a small gap was tried at other total moments. Other methods began from r²SCAN+rVV10's moments, and on a slab kept an open shell's total. The lowest state is given, and that search can miss a lower one. The values in HSE06-D3(BJ), rev-vdW-DF2 and RPBE are such single points on r²SCAN+rVV10's structures, and not those methods' own minima or saddles. RPBE has no dispersion term, so can put a state that dispersion binds, as it does a large adsorbed molecule, far too high. Short launches in RPBE start each run, seed its spins, and print the charges of r²SCAN+rVV10's orbitals, which they then hold still. Their energies and forces, of which VASP can warn, aren't used.", "search": "Paths were searched with the potential PET-MAD (PET-MAD-S 1.6, learned from r²SCAN without spin), with D3(BJ) added. From 4 choices of reacting atoms it relaxed 240 poses with the bonds half made, tried to climb from 11 of them to saddles, and drove the bonds from 78 other starts, and found 0 paths. The choices were of these sorts: with the molecule's Si brought to an N atom bonded to three Ga, and its Si to a Ga atom bonded to three N, across the bond between those; with the molecule's Si brought to an N atom bonded to three Ga, and its Si to a Ga atom bonded to three N; with the molecule's Si brought to an N atom bonded to four Ga, and its Si to a Ga atom bonded to three N, across the bond between those. A second learned potential made 72 further searches for saddles and relaxed 200 poses of the adsorbed gas. A path, or another reaction altogether, may exist.", "zero_point_terms": "They are harmonic, from the vibrations of 14 atoms at and around the reacting bonds, with all the others held. Each is for r²SCAN+rVV10's own states, and needn't suit a method whose value is between others. DFT's are from central differences of 0.03 Å, which soften the turning of an X–H, so that a free H₂'s or HF's reads up to about 200i cm⁻¹. "}, "known_errors": ["This sort of step missed our check against measurements. Against 2 measured activation energies of water's and methanol's sticking on Si(001), with zero-point terms added, r²SCAN+rVV10 was off by 0.45 eV on average (123% of their mean size), and too low in each. On the same structures the error was 0.27 eV (74%) in HSE06-D3(BJ), 0.33 eV (92%) in rev-vdW-DF2, 0.15 eV (40%) in RPBE. An apparent activation energy of sticking is only a rough measure of the saddle's energy from the gas. No precursor was checked. These checks, and any counts of repeated searches, are from calculations in our DFT code, another code. On our DFT code's structures for 81 cases, VASP's barriers and energies differed from that code's by a mean 0.016 eV in r²SCAN+rVV10 (1.4% of their mean size), by 0.009 eV or less in HSE06-D3(BJ) and RPBE (under 1%), and by 0.031 eV in rev-vdW-DF2 (3%). In the 38 quickest of 64 cases that were repeated whole, r²SCAN+rVV10's values differed by a median 0.013 eV (1%). But three of those searches ended with another path or site, and had values up to fourfold, or 1.5 eV, apart.", "In 97 random steps of this kind, searched with one potential, a second search with twice the tries found a path more than 0.1 eV lower, or one with no barrier, in 16, where barriers averaged 0.9 eV. Three slower ones hadn't ended, and neither search can find a mechanism that wasn't among its routes.", "In our DFT code, a finer k-mesh moved barriers and reaction energies by under 0.01 eV on average (under 1%), and by 0.17 eV at most.", "Energies are electronic ones, extrapolated to no smearing, with no zero-point, thermal or entropy terms and no spin–orbit coupling. They hold for this slab and coverage, and the slab's size wasn't varied for this case."], "reacting_bonds": {"where_the_product's_search_began": "with the molecule's Si brought to an N atom bonded to three Ga, and its Si to a Ga atom bonded to three N, across the bond between those", "bonds_to_form": ["Si97–N93", "Si99–Ga87"], "bonds_to_break": ["Si97–Si99"], "bonds_free_to_break_or_stay": ["N93–Ga87"]}, "outcome": "No path for this step was found, so the barrier is unknown. One search ended thus: “The search with the potential found no path.” The product is the lowest that a separate search with the potential found, relaxed by DFT.", "values": [{"quantity": "barrier", "definition": "No path was found.", "eV": null}, {"quantity": "reaction energy", "definition": "The energy of the surface after the step less that of the reactants apart. It's negative where the step releases energy.", "eV": {"r²SCAN+rVV10": -3.06, "HSE06-D3(BJ)": -3.44, "rev-vdW-DF2": -2.71, "RPBE": -0.63}, "agreement": "The slab's 3 methods with dispersion agree on the sign, and span 0.73 eV, or 24% of r²SCAN+rVV10's value. RPBE, without dispersion, has the same sign as r²SCAN+rVV10.", "zero_point_term_to_add_eV": {"r²SCAN+rVV10": 0.03}}], "notes": ["HSE06-D3(BJ)'s exact exchange is on VASP's coarser grid (PRECFOCK = Fast). "], "states": {"about": "All of these are r²SCAN+rVV10's, unless a key names another method. An atom's number is its place in the cell, and a bonded neighbour is any atom within about 1.3 times the sum of the covalent radii, which at a saddle can be a mere contact. Energies count from the surface before the step, with any arriving gas far away. A slab's gap and edges are those of the whole thin slab at its k-points, surface states and underside included, so they aren't the material's own. Where a molecule has no bound empty level, its LUMO is a state of its box. The dipole is the whole cell's, and is positive where its positive end is on top. Bader's charges are from VASP's smooth valence density, in basins that critic2 found, and in tests lay up to 0.23 e from those of our DFT code (about 6% of Si's, and 10% of H's). Bader's charges are left out where their basins were doubtful, and on a slab with covalent bonds between like atoms, where their signs can mislead. Hirshfeld's are on another scale, and are usually several times smaller. ", "in_order": [{"state": "the surface before the step", "is": "a minimum", "lengths_Å": {"N93–Ga87": 1.81}, "bonded_neighbours_Å": {"Ga87": "N93 1.81, N83 1.90, N81 1.90", "N93": "Ga87 1.81, Ga76 1.89, Ga78 1.89"}, "bader_charges_e": {"Ga87": 1.5, "N93": -1.53}, "hirshfeld_charges_e": {"Ga87": 0.45, "N93": -0.43}, "gap_eV": {"r²SCAN+rVV10": 1.91, "HSE06-D3(BJ)": 2.82}, "band_edges_from_the_vacuum_eV": {"r²SCAN+rVV10": {"highest_filled": -5.87, "lowest_empty": -3.95}, "HSE06-D3(BJ)": {"highest_filled": -6.3, "lowest_empty": -3.49}}, "dipole_e_Å": -0.01}, {"state": "the arriving gas", "is": "a molecule of Si₂Cl₆", "lengths_Å": {"Si97–Si99": 2.33}, "bonded_neighbours_Å": {"Si97": "Cl104 2.03, Cl102 2.03, Cl103 2.03, Si99 2.33", "Si99": "Cl98 2.03, Cl101 2.03, Cl100 2.03, Si97 2.33"}, "hirshfeld_charges_e": {"Si97": 0.26, "Si99": 0.26}, "homo_lumo_gap_eV": {"r²SCAN+rVV10": 6.09, "HSE06-D3(BJ)": 6.83}}, {"state": "the surface after the step", "is": "a minimum", "energy_eV": -3.06, "lengths_Å": {"Si97–N93": 1.7, "Si99–Ga87": 2.59, "Si97–Si99": 3.8, "N93–Ga87": 2.09}, "bonded_neighbours_Å": {"Ga87": "N81 1.93, N83 1.95, N93 2.09, Si99 2.59", "N93": "Si97 1.70, Ga78 2.04, Ga76 2.04, Ga87 2.09", "Si97": "N93 1.70, Cl104 2.02, Cl102 2.03, Cl103 2.11", "Si99": "Cl100 2.05, Cl101 2.06, Cl98 2.18, Ga87 2.59"}, "bader_charges_e": {"Ga87": 1.36, "N93": -1.89, "Si97": 2.92, "Si99": 1.84, "sum over the atoms from the gas": 0.43}, "hirshfeld_charges_e": {"Ga87": 0.34, "N93": -0.36, "Si97": 0.36, "Si99": 0.26}, "gap_eV": {"r²SCAN+rVV10": 1.97, "HSE06-D3(BJ)": 2.86}, "band_edges_from_the_vacuum_eV": {"r²SCAN+rVV10": {"highest_filled": -5.94, "lowest_empty": -3.97}, "HSE06-D3(BJ)": {"highest_filled": -6.48, "lowest_empty": -3.62}}, "dipole_e_Å": -0.08, "other_bonds_since_the_reactants": "Ga85–Cl98 and Ga88–Cl103 formed"}]}, "structures": {"about": "Positions in Å of the reacting groups and the atoms that hold them, with the vacuum along +z. The slab is periodic in its plane, so two bonded atoms may be printed a cell apart. The minima and saddles are r²SCAN+rVV10's.", "the surface before the step": "Ga76 2.80 1.50 14.34; Ga78 5.59 3.02 14.34; N81 4.34 -1.33 14.25; N83 7.13 0.18 14.25; Ga85 2.55 -1.37 14.89; Ga87 5.35 0.14 14.89; Ga88 2.88 4.69 14.89; N93 4.49 1.72 15.15", "the surface after the step": "Ga76 2.77 1.47 14.31; Ga78 5.63 3.05 14.27; N81 4.32 -1.30 14.25; N83 7.07 0.19 14.32; Ga85 2.56 -1.42 15.02; Ga87 5.44 -0.16 15.33; Ga88 2.88 4.72 14.92; N93 4.51 1.72 15.33; Si97 4.38 2.23 16.95; Cl98 3.06 -2.09 17.33; Si99 5.14 -1.44 17.56; Cl100 6.05 -3.23 17.98; Cl101 5.09 -0.63 19.45; Cl102 6.12 2.11 17.98; Cl103 3.90 4.27 17.19; Cl104 2.85 1.39 17.96"}, "run_times": ["search for the step's paths with the learned potential PET-MAD and D3(BJ), 2 runs (104 atoms): 6,839 to 11,522 s each on 16 vCPUs (AMD EPYC).", "first guesses at the step's saddles with the learned potential PET-MAD and D3(BJ), 2 runs (104 atoms): 336 to 397 s each on 16 vCPUs (AMD EPYC).", "searches for saddles and their ends with a learned potential, and not DFT, 4 runs (104 atoms): 4 to 596 s each on one shared H100.", "relaxations with a learned potential, and not DFT, 3 runs (104 atoms): 17 to 18 s each on one shared H100.", "checks of the proposed structures with the learned potential PET-MAD and D3(BJ), 3 runs (104 atoms): 16 to 22 s each on 8 vCPUs (AMD EPYC, Intel Xeon).", "search for the lowest product with the learned potential PET-MAD and D3(BJ) (104 atoms): 461 s on 16 vCPUs (AMD EPYC).", "r²SCAN+rVV10 relaxation in VASP, with the learned potential PET-MAD choosing the steps, 2 runs (96 to 104 atoms): 392 to 626 s each on 32 vCPUs (AMD EPYC, Intel Xeon).", "r²SCAN+rVV10 single point in VASP, after a rough start in RPBE, 2 runs (96 to 104 atoms): 345 to 399 s each on 32 vCPUs (AMD EPYC, Intel Xeon).", "r²SCAN+rVV10 relaxation of a molecule in VASP, with the learned potential PET-MAD choosing the steps (8 atoms): 668 s on 8 vCPUs (AMD EPYC).", "r²SCAN+rVV10 single point of a molecule in VASP, after a rough start in RPBE (8 atoms): 175 s on 8 vCPUs (AMD EPYC).", "rev-vdW-DF2 single point of a molecule in VASP, after a rough start in RPBE (8 atoms): 82 s on 8 vCPUs (AMD EPYC).", "RPBE single point of a molecule in VASP, after a rough start in RPBE (8 atoms): 45 s on 8 vCPUs (AMD EPYC).", "HSE06-D3(BJ) single point of a molecule in VASP, after a rough start in RPBE (8 atoms): 70 s on 8 vCPUs (AMD EPYC).", "rev-vdW-DF2 single point in VASP, after a rough start in RPBE, 2 runs (96 to 104 atoms): 319 to 398 s each on 16 vCPUs (AMD EPYC).", "RPBE single point in VASP, after a rough start in RPBE, 2 runs (96 to 104 atoms): 242 to 351 s each on 16 vCPUs (AMD EPYC).", "HSE06-D3(BJ) single point in VASP, after a rough start in RPBE, 2 runs (96 to 104 atoms): 864 to 918 s each on 32 vCPUs (AMD EPYC).", "r²SCAN+rVV10 force constants by finite differences in VASP, 2 runs (96 to 104 atoms): 4,358 to 11,303 s each on 32 vCPUs (AMD EPYC, Intel Xeon).", "r²SCAN+rVV10 force constants by finite differences in VASP (8 atoms): 2,089 s on 8 vCPUs (AMD EPYC)."]}